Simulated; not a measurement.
{"formula": "Co4NiPt", "space_group": "Pmmm", "property": "magnetocrystalline anisotropy and orbital moments", "method": {"name": "r²SCAN with spin–orbit coupling, in the projected form, by second variation, summed by tetrahedra", "program": "dft", "known_error": "On 20 ferromagnetic metals in our tests, given their measured structures and orders, it had the measured easy direction for 16 and the anisotropy constant within a factor of two for 10, but another order can reverse its sign. r²SCAN has no unique form for spins that can tilt. On 60 random magnets with small cells, in the DFT code but with smearing, older PAW data and coarser k-meshes, the spin–orbit part in its multicollinear form, which we trust less, differed from the projected form's by a median of 21%, and had the other sign for 6. In the projected form, second variation came within 10% of self-consistent runs for 56 of the 58 of those that had both."}, "notes": ["The anisotropy field is 2K/M, the magnetic hardness is √(K/μ₀M²), and the bound on the energy product is for a coercivity as large as that field.", "With so heavy an element, second variation can be a third off a self-consistent result.", "The anisotropy is for 0 K, and includes the dipolar energy. We haven't tested the orbital moments against measurements.", "An element's sites are numbered as they come in the structure.", "The remaining notes are on the crystal's structure and ground state.", "r²SCAN puts the magnetic metals Cr, Fe and Co too low in energy beside many of their compounds, so one that has been made can seem unstable, most of all where that element is among its competing phases.", "r²SCAN can give a metal moments that are too large, or that the real one lacks, and can choose the wrong order."], "structure": {"cell": {"a": 2.576, "b": 3.504, "c": 7.73}, "sites": [["Co", "2q", 0, 0, 0.3124], ["Co", "2t", 0.5, 0.5, 0.1589], ["Ni", "1a", 0, 0, 0], ["Pt", "1h", 0.5, 0.5, 0.5]], "relaxed_in": "r²SCAN", "starting_structure": "a calculated one from the Alexandria database"}, "values": {"anisotropy_constant_MJ_per_m3": 3.6, "anisotropy_energy_meV_per_magnetic_atom": 0.31, "easy_axis": "c", "hard_axis": "a", "direction_is_clear_of_the_k_point_error": true, "anisotropy_field_T": 6.2, "magnetic_hardness_parameter": 1.45, "bound_on_the_energy_product_kJ_per_m3": 431, "spin_magnetisation_T": 1.47, "orbital_moments_μB": {"spins along c": {"Co1": 0.091, "Co2": 0.093, "Ni": 0.058, "Pt": 0.097}, "spins along b": {"Co1": 0.08, "Co2": 0.075, "Ni": 0.053, "Pt": 0.093}}}, "ground_state": {"method": "r²SCAN", "program": "dft", "energy_above_hull_meV_per_atom": 84, "magnetic_order": "ferromagnetic"}, "notes_on_the_results": {"notes": ["Spin–orbit coupling is added to the collinear state by second variation. In r²SCAN the spin moments within atomic spheres are Co1 2.05, Co2 2.03, Ni 0.84, Pt 0.38 μB. The magnetic atoms are taken to be those of Co1, Co2 and Ni.", "The easiest direction is c. Spins along b cost 0.314 meV per magnetic atom more, and along a, the hardest, 0.452. The barrier between the first two is K = 3.60 MJ/m³, to within about 0.19 from the k-points and how they are summed.", "In meV per magnetic atom, the energy along b less that along c is made of +0.287 from spin–orbit coupling in second variation with smearing, +0.033 from removing the smearing and −0.005 from the dipolar fields between the atoms (without a sample's shape). Half the change in each element's spin–orbit energy is Co +0.152, Ni +0.023, Pt +0.096. That splits what two elements cause together equally between them, and would add up to the first part if second order were exact.", "Orbital moments are means over a site's atoms, projected on orthogonalised (Löwdin) atomic orbitals, in second variation, and positive where parallel to the atom's spin.", "The dipolar part is summed over the spin density of the run without spin–orbit coupling. It leaves out each atom's field on itself, taking an atom to be all the points that lie nearest to it.", "In its projected form, r²SCAN sees the spin density only along the direction that is being tested, so a tilt of the spins away from that direction has no exchange field.", "The finest k-mesh has 15,552 points. The directions' energies are summed on it by tetrahedra, which have no smearing but converge more slowly with the k-mesh. The density, the spin and orbital moments and the elements' shares have a Gaussian smearing of 0.1 eV. The PAW data and the cutoff, of 627 eV, are the defaults of the DFT code."]}, "run_times": {"this_property": ["r²SCAN single point (6 atoms, 576 k-points, spin-polarised): 92 s on 4 vCPUs (Intel Xeon).", "NumPy and SciPy, dipolar sum over the spin density: 8 s on 4 vCPUs (Intel Xeon).", "r²SCAN single point with force-theorem magnetic anisotropy, continued from the converged state, 2 runs (6 atoms, 576 k-points, spin-polarised): 10 min (4,608-point k-mesh for the non-self-consistent bands) and 21 min (15,552-point k-mesh for the non-self-consistent bands) on 4 vCPUs (Intel Xeon).", "Together these used 2.2 vCPU-hours."]}}